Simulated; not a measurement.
{"formula": "Cr5Fe", "space_group": "Cmmm", "property": "magnetocrystalline anisotropy and orbital moments", "method": {"name": "r²SCAN with spin–orbit coupling, in the projected form, by second variation, summed by tetrahedra", "program": "dft", "known_error": "On 20 ferromagnetic metals in our tests, given their measured structures and orders, it had the measured easy direction for 16 and the anisotropy constant within a factor of two for 10, but another order can reverse its sign. r²SCAN has no unique form for spins that can tilt. On 60 random magnets with small cells, in the DFT code but with smearing, older PAW data and coarser k-meshes, the spin–orbit part in its multicollinear form, which we trust less, differed from the projected form's by a median of 21%, and had the other sign for 6. In the projected form, second variation came within 10% of self-consistent runs for 56 of the 58 of those that had both."}, "notes": ["The anisotropy field is 2K/M, the magnetic hardness is √(K/μ₀M²), and the bound on the energy product is for a coercivity as large as that field.", "The anisotropy is for 0 K, and includes the dipolar energy. We haven't tested the orbital moments against measurements.", "The remaining notes are on the crystal's structure and ground state.", "r²SCAN puts the magnetic metals Cr, Fe and Co too low in energy beside many of their compounds, so one that has been made can seem unstable, most of all where that element is among its competing phases.", "A non-collinear magnetic order, of which none was calculated, may be lower.", "r²SCAN can give a metal moments that are too large, or that the real one lacks, and can choose the wrong order."], "values": {"anisotropy_constant_MJ_per_m3": 0.048, "anisotropy_energy_meV_per_magnetic_atom": 0.0045, "easy_axis": "b", "hard_axis": "c", "direction_is_clear_of_the_k_point_error": true, "anisotropy_field_T": 0.38, "magnetic_hardness_parameter": 0.79, "bound_on_the_energy_product_kJ_per_m3": 19, "spin_magnetisation_T": 0.31, "orbital_moments_μB": {"spins along b": {"Cr1": -0.003, "Cr2": -0.012, "Cr3": -0.012, "Fe": 0.034}, "spins along a": {"Cr1": -0.014, "Cr2": -0.007, "Cr3": -0.011, "Fe": 0.031}}}, "structure": {"cell": {"a": 4.124, "b": 12.355, "c": 2.946}, "sites": [["Cr", "2a", 0, 0, 0], ["Cr", "4i", 0, 0.335, 0], ["Cr", "4j", 0, 0.1643, 0.5], ["Fe", "2c", 0.5, 0, 0.5]], "relaxed_in": "r²SCAN", "starting_structure": "a calculated one from the Alexandria database"}, "ground_state": {"method": "r²SCAN", "program": "dft", "energy_above_hull_meV_per_atom": 144, "magnetic_order": "ferrimagnetic"}, "notes_on_the_results": {"notes": ["In the calculated order, spins are opposed in all of the Cr1–Cr3 pairs at 2.51 Å and in all of the Cr2–Cr3 pairs at 2.53 Å. An element's sites are numbered as they come in the structure. The real crystal's pattern can be another.", "Spin–orbit coupling is added to the collinear state by second variation. In r²SCAN the spin moments within atomic spheres are Cr1 2.38, Cr2 2.41, Cr3 −2.42, Fe −0.44 μB. The magnetic atoms are taken to be those of Cr1, Cr2 and Cr3.", "The easiest direction is b. Spins along a cost 0.0045 meV per magnetic atom more, and along c, the hardest, 0.0156. The barrier between the first two is K = 0.048 MJ/m³, to within about 0.006 from the k-points and how they are summed.", "In meV per magnetic atom, the energy along a less that along b is made of +0.0050 from spin–orbit coupling in second variation with smearing, +0.0008 from removing the smearing and −0.0012 from the dipolar fields between the atoms (without a sample's shape). Half the change in each element's spin–orbit energy is Cr −0.0015, Fe +0.0067. That splits what two elements cause together equally between them, and would add up to the first part if second order were exact.", "Orbital moments are means over a site's atoms, projected on orthogonalised (Löwdin) atomic orbitals, in second variation, and positive where parallel to the atom's spin.", "The dipolar part is summed over the spin density of the run without spin–orbit coupling. It leaves out each atom's field on itself, taking an atom to be all the points that lie nearest to it.", "In its projected form, r²SCAN sees the spin density only along the direction that is being tested, so a tilt of the spins away from that direction has no exchange field.", "The finest k-mesh has 3,888 points. The directions' energies are summed on it by tetrahedra, which have no smearing but converge more slowly with the k-mesh. The density, the spin and orbital moments and the elements' shares have a Gaussian smearing of 0.1 eV. The PAW data and the cutoff, of 561 eV, are the defaults of the DFT code."]}, "run_times": {"this_property": ["r²SCAN single point (6 atoms, 486 k-points, spin-polarised): 20 s on 4 vCPUs (Intel Xeon).", "NumPy and SciPy, dipolar sum over the spin density: 3 s on 4 vCPUs (Intel Xeon).", "r²SCAN single point with force-theorem magnetic anisotropy, continued from the converged state (6 atoms, 486 k-points, 3,888-point k-mesh for the non-self-consistent bands, spin-polarised): 2.5 min on 4 vCPUs (Intel Xeon).", "Together these used 12 vCPU-minutes."]}}